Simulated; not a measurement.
{"formula": "Mg7Sn", "space_group": "P-6m2", "property": "Mössbauer parameters", "of": {"nucleus": "119Sn"}, "method": {"name": "r²SCAN", "program": "dft", "known_error": "In our tests its isomer shifts missed 27 measured ones by 0.12 mm/s on average, and its splittings were typically a quarter off, and too large for tin(II)."}, "notes": ["The parameters are for atoms at rest. Velocities are for the γ ray of 23.87 keV. The splitting has the sign of eQVzz, for the excited level's tabulated quadrupole moment Q of −132 mb (Stone, IAEA, INDC(NDS)-0833, 2021).", "The isomer shift is against CaSnO₃ or SnO₂, from the density at the nucleus by a straight line that is fitted to the measured shifts of 27 sites. How well it ranks similar crystals hasn't been tested.", "Spin–orbit coupling is left out, which can move the gradients at and beside Sn. In our tests it moved some heavy elements' by next to nothing, and Bi's in Bi₂Se₃ by over half."], "caution": "The crystal's structure or ground state is in some doubt; see the notes after the results.", "structure": {"cell": {"a": 6.337, "c": 5.186}, "sites": [["Mg", "1a", 0, 0, 0], ["Mg", "3j", 0.5015, 0.4985, 0], ["Mg", "3k", 0.8341, 0.1659, 0.5], ["Sn", "1d", "1/3", "2/3", 0.5]], "relaxed_in": "r²SCAN", "starting_structure": "a calculated one from the Materials Project"}, "values": {"sites": {"Sn": {"isomer_shift_mm_per_s": 2.27, "quadrupole_splitting_mm_per_s": -0.28, "Vzz_1e21_V_per_m2": 3.33, "asymmetry": 0, "Vzz_axis": "along c"}}}, "ground_state": {"method": "r²SCAN", "program": "dft", "energy_above_hull_meV_per_atom": 54, "magnetic_order": "none"}, "notes_on_the_results": {"notes": ["By Löwdin's projections, Sn's valence shell holds 1.85 s and 4.13 p electrons, of which the p orbital along the axis of Vzz holds 1.36 electrons, and the two across it 1.39 each on average. These counts move charge from anions to cations, so they compare only between sites with like neighbours, and to about 0.03 electron. In our tests an imbalance of under 0.2 electron followed the gradient poorly. In a few test crystals an s electron was worth about +3.6 mm/s of shift, and a p electron −0.4.", "The remaining notes are on the crystal's structure and ground state.", "Another structure of this formula, one from Alexandria in space group I4/mmm, lies 12 meV per atom below the crystal."]}, "run_times": {"this_property": ["r²SCAN single point with electric field gradients (8 atoms, 2,704 k-points): 21 s on 16 vCPUs (Intel Xeon).", "r²SCAN single point with electric field gradients (8 atoms, 1,200 k-points): 38 s on 4 vCPUs (Intel Xeon).", "r²SCAN single point (8 atoms, 640 k-points): 27 s on 4 vCPUs (Intel Xeon).", "Together these used 9.9 vCPU-minutes."]}}